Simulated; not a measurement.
{"formula": "LiU2O6", "space_group": "Pnn2", "property": "relaxed structure and formation energy", "method": {"name": "r²SCAN+U (U = 1 eV on uranium)", "program": "dft", "known_error": "On oxides and halides of Ce and uranium in our tests, it missed measured formation enthalpies by 0.04 eV per atom on average."}, "notes": ["A learned potential took the relaxation's first steps, and DFT finished it. No distortion of lower symmetry was looked for, except any that an order of spins or orbitals brings, so the crystal may be unstable against one.", "The values with spin–orbit coupling rest on a further run, with no atom moved and the spins started along c. All the others leave it out.", "The hull is built from a list of measured and predicted phases of these elements, in the same method. Most of those were relaxed by a learned potential and then loosely by DFT, which in a few left the potential's cell as it was.", "The energies of the metals with a U, and of O₂, F₂ and Cl₂, each have a shift that is fitted to measured formation enthalpies.", "A label such as U1 counts that element's sites, in the structure's order.", "The formation energy is relative to bcc Li, uranium's fitted energy and O₂'s fitted energy.", "The moments on uranium are the spins alone, without the orbital moment, which opposes the spin and is usually as large or larger. The real moments on uranium, and their order, may be quite different, or they may vanish.", "Uranium has no stable isotope, so this crystal is radioactive.", "The formation energy isn't corrected for spin–orbit coupling.", "In our tests on UO₂, CeO₂ and CeF₃, the gap in r²SCAN+U was about 1 to 3 eV too narrow (against the measured gaps in Chen and Kaltsoyannis, J. Phys. Chem. C 126, 11426, 2022; Lukens et al., Chemical Science, 2023; and Itoh et al., Journal of Luminescence, 2009).", "With spin–orbit coupling a gap in r²SCAN+U is usually too narrow, so it needn't be nearer the real one than the gap without.", "r²SCAN+U can choose the wrong magnetic order, or give one to a crystal that really has none.", "With a U, an order of the f orbitals can distort a crystal far more than it really does."], "caution": "Some of these results are doubtful; see the notes after them.", "structure": {"cell": {"a": 5.111, "b": 5.41, "c": 9.305}, "sites": [["Li", "2a", 0, 0, 0], ["U", "2b", 0, 0.5, 0.1805], ["U", "2b", 0, 0.5, 0.8129], ["O", "4c", 0.1803, 0.3396, 0.0016], ["O", "4c", 0.2285, 0.8162, 0.1713], ["O", "4c", 0.2394, 0.827, 0.8222]], "relaxed_in": "r²SCAN+U (U = 1 eV on uranium)", "before_relaxation": {"source": "a calculated one from the Alexandria database", "space_group": "Pnnm", "cell": {"a": 5.148, "b": 5.443, "c": 9.377}, "sites": [["Li", "2a", 0, 0, 0], ["U", "4f", 0, 0.5, 0.183], ["O", "4g", 0.1789, 0.3403, 0], ["O", "8h", 0.2348, 0.817, 0.176]]}}, "values": {"formation_energy_eV_per_atom": -3.117, "energy_above_hull_meV_per_atom": 69, "band_gap_eV": 1.49, "gap_is_direct": false, "least_direct_gap_eV": 1.53, "density_g_per_cm3": 7.47, "volume_Å3_per_atom": 14.29, "magnetic_order": "ferromagnetic", "kind_of_order_is_decided_in_this_method": false, "net_moment_μB_per_formula_unit": 1.0, "band_gap_with_spin_orbit_eV": 1.18, "dimensions_of_bonding": 3, "is_polar": true, "nearest_neighbours_Å": {"Li–O": 2.06, "U–O": 2.07}, "neighbours": {"Li": "6 O (2 at 2.06, 2 at 2.21 and 2 at 2.26 Å) [LiO₆ octahedron, angles 80 to 99°]", "U1": "6 O (2 at 2.07 and 4 at 2.09 Å) [UO₆ octahedron, angles 75 to 102°]", "U2": "6 O (2 at 2.15 and 4 at 2.16 Å) [UO₆ octahedron, angles 72 to 105°]", "O1": "1 Li at 2.06 Å and 2 U at 2.09 and 2.16 Å", "O2": "2 U at 2.07 and 2.16 Å and 1 Li at 2.21 Å", "O3": "2 U at 2.09 and 2.15 Å and 1 Li at 2.26 Å"}, "shortest_distances_of_other_pairs_Å": {"Li–U": 3.18, "U–U": 3.42}, "lowest_mixture_of_other_formulas": [{"formula": "U3O8", "space_group": "Cmcm", "share_of_atoms": 0.611, "formation_energy_eV_per_atom": -3.374}, {"formula": "Li2UO4", "space_group": "Pnma", "share_of_atoms": 0.389, "formation_energy_eV_per_atom": -2.889, "structure_is_from": "the Materials Project"}], "energy_above_that_mixture_meV_per_atom": 69}, "notes_on_the_results": {"notes": ["The lowest orders that were compared lie within 1 meV per magnetic atom of each other, so in this method the crystal would order only below about 10 K, if at all, unless other pairs of spins couple more strongly.", "The crystal's relaxation began in space group Pnnm with 18 atoms in the primitive cell, and didn't keep that symmetry.", "Through its 6 O, Li shares edges with 4 U, and corners with 4 U. Through its 6 O, each U shares edges with 2 Li and 1 U, and corners with 2 Li and 4 U (U–O–U 135 to 136°).", "Another structure of this formula, one from Alexandria in space group Pnnm, is level with the crystal, and has nearly the same volume.", "The magnetic order is undecided, since the lowest states are too close to rank with confidence.", "Occupations of the f shells' natural orbitals, out of 1 for each spin, with U = 1 eV on uranium: U1, 0.30, 0.28, 0.26, 0.14 × 2, 0.13, 0.01 in both spins; U2, majority 0.99, 0.23, 0.22, 0.19, 0.08 × 2, 0.07 and minority 0.18, 0.16, 0.14, 0.08 × 2, 0.07, 0.01. These 5f orbitals are found without spin–orbit coupling, which would mix them, so the real states are combinations of them.", "The electrons with a U may settle in several states, and this is the lowest that a search found in this cell. The orbitals with a U have less symmetry than the starting structure, and the atoms were free to follow.", "The band gap runs from the top of the valence bands at Γ in the majority spin to the bottom of the conduction bands at the zone-boundary point k = (0.5, 0.5, 0.5) in the other. The least direct gap within one spin lies at Γ. Here k is in the reciprocal axes of the conventional cell."]}, "run_times": {"relaxation_and_ground_state": ["The learned potential PET-OMat, first guess at the structure, which DFT may not use (18 atoms): 7 s on 4 vCPUs (Intel Xeon).", "r²SCAN+U single point, 3 runs (spin-polarised): from 4 s (18 atoms, 36 k-points) to 22 s (36 atoms, 96 k-points) on one H100 GPU, summing to 31 s.", "r²SCAN+U single point, 9 runs (spin-polarised): from 16 s (18 atoms, 36 k-points) to 1.8 min (36 atoms, 96 k-points) on 16 vCPUs, summing to 10 min.", "r²SCAN+U single point, 11 runs (18 atoms): from 43 s (36 k-points, light settings) to 2.9 min (192 k-points, spin-polarised) on 4 vCPUs, summing to 14 min.", "r²SCAN+U search for the lowest filling of the orbitals, 3 runs (18 atoms, 12 k-points, spin-polarised, light settings): 46 s to 2.1 min each on 4 vCPUs (Intel Xeon), summing to 4.3 min.", "r²SCAN+U relaxation (18 atoms, 72 k-points, spin-polarised, 13 steps): 4.6 min on 16 vCPUs (AMD EPYC).", "r²SCAN+U relaxation (18 atoms, 36 k-points, spin-polarised, 2 steps): 85 s on 4 vCPUs (Intel Xeon Platinum 8488C).", "r²SCAN+U single point with band energies (18 atoms, 192 k-points, bands at 70 k-points, spin-polarised): 8.8 min on 4 vCPUs (Intel Xeon Platinum 8175M).", "r²SCAN+U single point with band energies, 2 runs (18 atoms, spin-polarised): 27 s (24 k-points, bands at 16 k-points) and 89 s (192 k-points, bands at 20 k-points) on 16 vCPUs (Intel Xeon).", "r²SCAN+U+SOC single point with band energies, 2 runs (18 atoms, 24 k-points): 88 s (bands at 16 k-points) and 6.0 min (with a search for the band edges over many further k-points) on 16 vCPUs.", "Together these used 8.4 vCPU-hours and 31 s of an H100."]}}